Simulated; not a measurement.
{"formula": "Mg8InGa2", "space_group": "P-1", "property": "orbital make-up of the electronic states", "method": {"name": "r²SCAN, with Löwdin's projections of the states", "program": "our DFT code", "known_error": "In our tests on 61 crystals, our DFT code and VASP agreed within 0.05 eV on a centre and 1 point on a share nine times in ten, but another choice of orbitals often changes a share by 10 to 60% of itself, and typically moves a centre by 0.1 eV, or by 0.3 for an early metal's d and 0.7 for a metal's p."}, "notes": ["Our DFT code projects the states on free atoms' orbitals, made orthogonal by Löwdin's method, and our own script averages over energy, so counts and shares are approximate.", "A shell's centre is the mean energy of the middle 80% of its filled states, over all its element's atoms, and its marks are the means around their 10% and 90% points. Its count includes its share of the bonds, so a formally empty shell has one too.", "Energies are from the Fermi level, and states are counted down to −17 eV. A shell may have gaps between its marks, so its centre is a mean and needn't be a level. Weight in a distant band can pull a mark far out, and the centre too.", "Densities of states are of both spins, and are converged to about 5%, except beside narrow peaks and in dips. Those at the Fermi level are averaged over about 0.1 eV, so beside a steep edge they take in its tail.", "These states are calculated without spin–orbit coupling, which would split In 5p."], "caution": "Some of these results are doubtful; see the notes after them.", "structure": {"cell": {"a": 5.32, "b": 5.355, "c": 8.292, "alpha": 91.51, "beta": 96.95, "gamma": 99.25}, "sites": [["Mg", "2i", 0.0866, 0.1751, 0.366], ["Mg", "2i", 0.2706, 0.5401, 0.0907], ["Mg", "2i", 0.3632, 0.7205, 0.4512], ["Mg", "2i", 0.4445, 0.9117, 0.814], ["In", "1a", 0, 0, 0], ["Ga", "2i", 0.1924, 0.3749, 0.7201]], "relaxed_in": "r²SCAN", "starting_structure": "a calculated one from the Alexandria database"}, "values": {"filled_shells": {"In 5s": {"electrons_per_atom": 1.6, "centre_eV": -5.59, "lower_mark_eV": -8.2, "upper_mark_eV": -1.5}, "In 5p": {"electrons_per_atom": 3.3, "centre_eV": -2.85, "lower_mark_eV": -6.0, "upper_mark_eV": -0.7}, "Ga 4s": {"electrons_per_atom": 1.7, "centre_eV": -6.04, "lower_mark_eV": -8.1, "upper_mark_eV": -2.0}, "Ga 4p": {"electrons_per_atom": 3.4, "centre_eV": -2.65, "lower_mark_eV": -5.4, "upper_mark_eV": -0.6}}, "states_at_the_fermi_level_per_eV_per_atom": 0.35, "mean_states_per_eV_per_atom_in_ranges_from_the_fermi_level": {"−1.5 to 0 eV": 0.37, "−0.3 to 0 eV": 0.35, "0 to 0.3 eV": 0.36, "0 to 1.5 eV": 0.39}, "shares_at_the_fermi_level_percent": {"Ga 4p": 24, "In 5p": 10, "Ga 4s": 4, "In 5s": 2, "the rest": 60}, "states_at_the_fermi_level_per_eV_per_atom_of_its_element": {"In 5s": 0.09, "In 5p": 0.41, "Ga 4s": 0.075, "Ga 4p": 0.45}}, "ground_state": {"method": "r²SCAN", "program": "our DFT code", "energy_above_hull_meV_per_atom": 68, "magnetic_order": "none"}, "notes_on_the_results": {"notes": ["Within 1.5 eV of the Fermi level the density of states, per eV and atom and averaged over about 0.1 eV, is highest (0.42) at +0.80 eV. Within 1.5 eV of the Fermi level it is lowest (0.33) at −0.60 eV.", "The rest of the states lies in shells that aren't named, such as most elements' outer s, or in no orbital, as between the atoms. At the Fermi level it is so large that the named shells are a poor description. Most metals' empty p shells aren't projected on, so their neighbours' counts and shares take in part of that weight."]}, "run_times": {"this_property": ["Our DFT code, r²SCAN single point with density of states (11 atoms, 245 k-points, 1,352-point k-mesh for the density of states): 69 s on 16 vCPUs (Intel Xeon)."]}}